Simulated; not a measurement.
{"formula": "AgGaTeSe", "space_group": "Cc", "property": "lattice thermal conductivity", "of": {"temperature_K": 600}, "method": {"name": "the phonons' Boltzmann equation with three-phonon, four-phonon and isotope scattering, and wave-like tunnelling between branches, on forces from r²SCAN+rVV10", "program": "The DFT code, phono3py 4.13 and FourPhonon 1.3, with our own scripts for the force constants", "known_error": "In our tests near 300 K, some in PBEsol, crystals that were too anharmonic for this method or had imaginary modes came out at 0.3 to 4 times the measured value."}, "notes": ["Te and Se are ordered here on sites with like surroundings, over which a real sample may mix them at random. The conductivity is the ordered model's. Scattering by disorder is left out, so the disordered alloy's may be several times lower, above all where it mixes unlike masses.", "Wavevectors q are in the reciprocal axes of the conventional cell.", "The values leave out spin–orbit coupling.", "The remaining notes are on the crystal's structure and ground state.", "r²SCAN+rVV10 puts Cu's and Ag's filled d levels too high, so such a compound's gap is typically 0.6 to 1.1 eV too narrow, and can close."], "caution": "Some of these results are doubtful; see the notes after them.", "values": {"conductivity_W_per_m_K": null}, "structure": {"cell": {"a": 8.706, "b": 8.704, "c": 7.113, "beta": 126.12}, "sites": [["Ag", "4a", 0, 0.135, 0], ["Ga", "4a", 0.0229, 0.3848, 0.4991], ["Te", "4a", 0.152, 0.1351, 0.7505], ["Se", "4a", 0.1268, 0.3899, 0.2485]], "relaxed_in": "r²SCAN+rVV10", "starting_structure": "a calculated one from the Open Quantum Materials Database"}, "ground_state": {"method": "r²SCAN+rVV10", "program": "dft", "energy_above_hull_meV_per_atom": 12, "magnetic_order": "none"}, "notes_on_the_results": {"notes": ["The conductivity isn't settled, since in displacements as large as thermal motion's at 600 K the cubic forces are 31.3% of the harmonic ones, and we trust force constants of the lattice at rest only up to 30%. The fitted force constants give no imaginary phonon.", "Its phonons' widths are on average 10.3% of their frequencies, where we trust this perturbation theory only up to 8%. Without four-phonon scattering, whose calculated rates are unsure once they are so high, the mean width would be 6.6%. The solution itself came to 0.48 W/(m K), as a mean over directions. That and the figures below may be far off, and count as no values. In our tests, crystals that were too anharmonic mostly came out at 0.4 to 0.9 times their measured conductivities, but CuI at 4 times. The force constants were fitted to the forces in 178 randomly displaced supercells, with Born charges found by perturbation theory with r²SCAN.", "By direction, the solution came to 0.49 W/(m K) along a, 0.47 along b and 0.49 along c, and its principal values are 0.47, 0.47 and 0.49. The lowest lies 25° from the normal to a and b.", "The heat capacity is 1.51 MJ/(m³ K). In displacements as large as classical thermal motion's, the cubic forces are 31% of the harmonic ones. The strongest bonds set that figure, which says little of a loosely held atom. Over all the modes, most of which carry little heat, the phonons' widths are on average 10.3% of their frequencies, and would be 6.6% without four-phonon scattering. Four-phonon collisions make 39% of the scattering of those that carry the heat.", "Half of the heat is carried by phonons below 29 cm⁻¹, and nine tenths below 88, in a spectrum that reaches 253 and whose widest gap runs from 172 to 201. Half is carried by free paths of over 4.5 nm, in modes that hold 1.1% of the heat capacity. Half is carried by phonons that are faster than 1.5 km/s, and half by those that live longer than 3.0 ps. These medians follow whichever modes still carry the heat, so more scattering can raise them.", "By frequency, in steps of 20 cm⁻¹ from zero, the shares of the heat are 35, 27, 14, 9, 9 and 2%, with 4% above 120. By branch, counted from the lowest at each wavevector, the first 6 carry 23, 24, 9, 5, 12 and 3%, and the other 18 together 24%.", "These are the 8 modes with the largest shares of the heat on this mesh of 1,458 wavevectors, each with its number of equivalent wavevectors, its frequency, speed and lifetime, and their joint share: branch 2 at q = (1/9, 0, 0), ×2, 8 cm⁻¹, 1.7 km/s, 60 ps, 2.6%; branch 2 at q = (1/9, 1/9, −1/9), ×4, 14 cm⁻¹, 2.0 km/s, 25 ps, 2.6%; branch 2 at q = (1/9, 0, −1/9), ×2, 9 cm⁻¹, 1.7 km/s, 47 ps, 2.3%; branch 2 at q = (0, 1/9, 0), ×2, 9 cm⁻¹, 2.0 km/s, 39 ps, 2.0%; branch 1 at q = (1/9, 1/9, 0), ×4, 10 cm⁻¹, 1.7 km/s, 27 ps, 2.0%; branch 1 at q = (1/9, 1/9, −1/9), ×4, 10 cm⁻¹, 1.7 km/s, 20 ps, 1.5%; branch 1 at q = (1/9, 0, 0), ×2, 8 cm⁻¹, 1.6 km/s, 37 ps, 1.5%; branch 3 at q = (0, 0, 1/9), ×2, 21 cm⁻¹, 3.0 km/s, 10 ps, 1.4%. The modes nearest Γ also stand for the longer waves that the mesh misses, so their shares, and those of the lowest frequencies, depend on the mesh. The four-phonon rates are sampled at random, so the lifetime and share of a mode that is scattered mostly that way can be far off.", "It would be 55% higher without four-phonon scattering, the same with one isotope of each element, and 1% lower by relaxation times, which treat every collision as resisting the flow. Tunnelling between modes gives 32% of it, or 0.15 W/(m K), which is left out of the shares of the heat above. Our own correction for the longest sound waves, which phono3py's mesh samples poorly, gives 8% of the conductivity. In grains of 100 nm, whose walls scatter every phonon, it is 0.43 W/(m K), or 90% as much. Of the heat in those grains, tunnelling aside, half is carried below 34 cm⁻¹ and nine tenths below 91, and the lowest three branches carry 50%. Tunnelling isn't calculated again for the mean values without four-phonon scattering, with one isotope of each element and in grains, but is held at 0.15 W/(m K).", "By the fitted force constants, the lowest optical mode at Γ is 25 cm⁻¹, with 60% of its kinetic energy on Ag, 21% on Te and 15% on Se; and the lowest mode of the waves that double the cell, at q = (0, 0, 1/2), is 26 cm⁻¹, with 61% of its kinetic energy on Ag, 27% on Te and 12% on Se. Under 40 cm⁻¹ the fit can be off by tens of cm⁻¹, and can hide a weak instability.", "At 600 K its phonons are strongly damped. Heat then also shifts their frequencies, which is left out, and can change the value by a third or more.", "A separate calculation of its harmonic spectrum, by frozen waves, found no imaginary mode at its own wavevectors."]}, "run_times": {"this_property": ["Drawing of randomly displaced supercells: 2 s on 4 vCPUs (AMD EPYC).", "r²SCAN+rVV10 single point, 160 runs: from 10 s (24 atoms, 12 k-points) to 34 s (32 atoms, 12 k-points) on 16 vCPUs, summing to 44 min.", "r²SCAN+rVV10 single point, 22 runs (24 atoms, 9 k-points): 21 to 29 s each on 4 vCPUs (AMD EPYC), summing to 9.2 min.", "r²SCAN DFPT permittivity and Born charges with their ground state (8 atoms, 180 k-points, further k-points of its own for the field's response): 4.0 min on 16 vCPUs (AMD EPYC).", "phono3py and FourPhonon, phonon Boltzmann transport with three-phonon scattering and randomly sampled four-phonon processes, after a fit of force constants to given forces (8 atoms, 1,458 three-phonon q-points): 3.8 min on 16 vCPUs (AMD EPYC).", "Together these used 14 vCPU-hours."]}}